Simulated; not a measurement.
{"formula": "TlScIn2F6", "space_group": "R-3", "property": "Bader charges", "method": {"name": "r²SCAN, with Bader's analysis of the density", "program": "our DFT code", "known_error": "In our tests on over 100 crystals, our DFT code's and VASP's mean charges of an element differed by 0.01 e in the median, and by about 0.3 e at most, in perchlorates, where our DFT code's match a calculation with all the electrons."}, "notes": ["A Bader charge is not an oxidation state: in a salt it's usually smaller, and in an alloy it also counts how the atoms share the space.", "Our own script averages the atoms' charges, and gives any maximum of the density on a bond between two like atoms of a non-metal or metalloid to those atoms.", "The values leave out spin–orbit coupling.", "The remaining notes are on the crystal's structure and ground state.", "The gap of a halide in r²SCAN is typically 25 to 35% too narrow, by our tests.", "With spin–orbit coupling a gap in r²SCAN is usually too narrow, so it needn't be nearer the real one than the gap without."], "structure": {"cell": {"a": 6.881, "c": 13.692}, "sites": [["Tl", "3a", 0, 0, 0], ["Sc", "3b", 0, 0, 0.5], ["In", "6c", 0, 0, 0.2621], ["F", "18f", 0.0222, 0.2364, 0.5946]], "relaxed_in": "r²SCAN", "starting_structure": "a calculated one from the Alexandria database"}, "values": {"mean_charges_e": {"Tl": 0.8, "Sc": 2.23, "In": 0.93, "F": -0.82}, "mean_basin_volumes_Å3": {"Tl": 29.7, "Sc": 8.2, "In": 28.7, "F": 15.3}}, "ground_state": {"method": "r²SCAN", "program": "our DFT code", "energy_above_hull_meV_per_atom": 76, "magnetic_order": "none"}, "run_times": {"this_property": ["Our DFT code, r²SCAN single point with Bader charges (10 atoms, 6×6×6 k-mesh): 7 s on 4 vCPUs (AMD EPYC)."]}}